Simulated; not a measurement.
{"formula": "Mg3WN4", "space_group": "Pmn2_1", "property": "point defect", "of": {"defect": "N on W's site"}, "method": {"name": "r²SCAN supercell at one k-point, searched from several starting structures in PBEsol, corrected for its size, and set against HSE06's band edges", "program": "VASP 6.6.1, with our DFT code for the band edges and the permittivity, and pydefect 0.10.1 for the correction", "known_error": "This sort of defect wasn't checked systematically, but donors' levels deeper than 0.1 eV were 0.4 eV from measured ones on average, and anion vacancies' 0.6 eV; formation energies were 0.5 eV off for Schottky and Frenkel pairs, nearly all in halides, and a like calculation of neutral oxygen vacancies was 0.8 eV off."}, "notes": ["Charges from +3 to −1 were calculated, in a supercell of 64 atoms whose images lie 10.3 Å apart. There, at one mean-value k-point, away from Γ, VASP relaxed 23 defect structures with PBEsol, and then, with r²SCAN, the best at each charge that the defect held. A relaxation stops, often at its first step in the second functional, once it is predicted to gain under 4 meV more in the first or 8 meV in the second, and that gain is counted. One that runs out of steps may have up to 50 meV left. The size correction (after Kumagai and Oba) uses a static permittivity of 8.0 to 9.9 by axis.", "N₂ is taken as no richer than at 1000 K and 1 bar, and all else is at 0 K.", "The remaining notes are on the crystal's structure and ground state.", "The gap in r²SCAN is typically 20 to 30% too narrow, by our tests."], "caution": "Some of these results are doubtful; see the notes after them.", "structure": {"cell": {"a": 6.734, "b": 5.821, "c": 5.243}, "sites": [["Mg", "2a", 0, 0.1622, 0], ["Mg", "4b", 0.2477, 0.3312, 0.4994], ["W", "2a", 0, 0.8295, 0.4911], ["N", "2a", 0, 0.1361, 0.5978], ["N", "2a", 0, 0.8271, 0.1378], ["N", "4b", 0.2308, 0.6772, 0.5986]], "relaxed_in": "r²SCAN", "starting_structure": "a calculated one from the Open Quantum Materials Database"}, "values": {"host_band_gap_eV": 4.83, "stable_charges": null, "transition_levels": [{"charges": "+3/+2", "above_valence_band_eV": 0.99, "below_conduction_band_eV": 3.84}, {"charges": "+2/+1", "above_valence_band_eV": null, "below_conduction_band_eV": null}, {"charges": "+1/0", "above_valence_band_eV": null, "below_conduction_band_eV": null}, {"charges": "0/-1", "above_valence_band_eV": 2.61, "below_conduction_band_eV": 2.21}], "formation_energy_with_fermi_level_at_valence_band_top_eV": {"+3": 3.7, "+2": 4.7, "+1": null, "0": 7.77, "-1": 10.38}, "formation_energy_with_fermi_level_in_mid_gap_eV": 7.77, "growth_for_these_energies": {"favours_the_defect": "most", "chemical_potentials_from_elements_at_0_K_eV": {"N": -1.03, "W": -1.94}, "in_equilibrium_with": ["N₂ gas at 1000 K and 1 bar", "solid Mg₃N₂ from the Materials Project"]}, "opposite_growth": {"chemical_potentials_from_elements_at_0_K_eV": {"N": -1.85, "W": -0.3}, "in_equilibrium_with": ["solid Mg₃N₂ from the Materials Project", "solid MgWN₂ (structure by analogy)"], "adds_to_formation_energy_eV": 2.45}, "unpaired_electrons": {"+3": 0, "+2": 1, "+1": 0, "0": 1, "-1": 0}, "capture_of_a_carrier": {"charge_before": -1, "captures": "hole", "zero_phonon_line_eV": 2.61, "relaxation_energy_eV": 0.75, "mean_phonon_energy_meV": 60, "huang_rhys_factor": 12.4, "classical_barrier_to_nonradiative_capture_eV": 1.16, "emission_peak_if_radiative_eV": 1.87, "emission_width_at_300_K_eV": 0.55}}, "ground_state": {"method": "r²SCAN", "program": "our DFT code", "energy_above_hull_meV_per_atom": 0, "magnetic_order": "none"}, "notes_on_the_results": {"notes": ["Aligned by the mean electrostatic potential, HSE06's valence-band top lies 0.54 eV below r²SCAN's, and its conduction-band bottom 0.21 eV above r²SCAN's, whose gap is 4.07 eV with the supercell's settings. These values leave out spin–orbit coupling, which narrows the ground state's gap by 0.06 eV. Unless it is said below, a deep level stays put while those edges move, so its depth changes by that edge's shift.", "At a charge of −1, it has 3 N at 1.34 to 1.37 Å, where W had 4 N at 1.87 Å (of which 1 N is now 2.97 Å away), and lies 0.7 Å off the site, and one Mg atom has moved 0.9 Å towards the defect's site. At a charge of 0, with one unpaired electron and 88% of the atoms' spin on one N, it has 3 N at 1.36 Å, where W had 4 N at 1.87 Å (of which 1 N is now 2.91 Å away), and lies 0.7 Å off the site. At a charge of +2, with one unpaired electron and 86% of the atoms' spin on two N, it has 3 N at 1.29 to 1.51 Å, where W had 4 N at 1.87 Å (of which 1 N is now 2.31 Å away), and lies 0.6 Å off the site, and one N atom has moved 1.7 Å off its site, and two N have formed a bond of 1.34 Å. At a charge of +3, it has 3 N at 1.27 to 1.62 Å, where W had 4 N at 1.87 Å (of which 1 N is now 2.36 Å away), and lies 0.7 Å off the site, and one N atom has moved 1.7 Å off its site, and two N have formed a bond of 1.21 Å.", "At a charge of +1 it or the atoms near it can rearrange, but the best such structure that was found misses being stable by 0.51 eV where it comes nearest: it has 3 N at 1.36 to 1.40 Å, where W had 4 N at 1.87 Å (of which 1 N is now 2.36 Å away), and lies 0.6 Å off the site, and one N atom has moved 2.2 Å off its site, and two N have formed a bond of 1.37 Å.", "At a charge of −1 the defect can capture a hole from the valence-band top, which frees 2.61 eV. The atoms then move, by 2.5 amu^½ Å in mass-weighted distance, and give 0.75 eV to phonons, so the emission peaks at 1.87 eV. Of that relaxation, 0.21 eV is the correction for the cell's size, mostly for the ions' polarisation beyond it. The motion and its forces are only those within the cell. By the forces that set off that motion, the phonons' mean energy is 60 meV, and so the Huang–Rhys factor is 12. That makes the band 0.50 eV wide at half its height in the cold, and 0.55 eV at 300 K. The two states' parabolas cross 1.2 eV up, which is the classical barrier to capture without light. Any error in HSE06's gap passes into these energies. Stiff modes rule the phonons' mean energy, so the Huang–Rhys factor is a lower bound. In our tests in GaN, this method's emission peaks were 0.15 to 0.9 eV too low.", "The closed shell at a charge of +1 came out unstable beside a stable open one, from whose structure it wasn't started. So a lower form or spin of it may have been missed, and its energy and levels aren't settled. A separate search, for the crystal's doping limits, found this defect lower, with a formation energy at the valence-band top of 15.04 eV at a charge of −2, 19.02 eV at −3 and 24.00 eV at −4. So which charges are stable isn't settled, nor is any level or energy that this undercuts.", "These numbers aren't settled, and are only for information. The charges that came out stable are +3, +2, 0 and −1. With the Fermi level at the valence-band top, the formation energy came out at 6.74 eV at a charge of +1. Counted from the valence-band top, the runs put the level (+2/0) at 1.54 eV.", "The size correction reaches 1.8 eV, so the energy at a charge of +3 is less sure. This N has no valence electron left to give once the defect's charge is −1, so at +3 the further holes are on the host's atoms. Only the nearest neighbours are listed, so longer bonds may be left out. HSE06 often makes so wide a gap too narrow, by a few tenths of an eV or, in the widest, by over 2 eV, so levels may lie further from one edge or both than is given, and one just inside the true gap may be missed. The edges' error also passes into the formation energies of charged states, and of those with a shallow or localised carrier."]}, "run_times": {"this_property": ["Our DFT code, r²SCAN single point (16 atoms, 48 k-points): 9 s on 4 vCPUs (Intel Xeon 6975P-C).", "Our DFT code, HSE06 single point with band energies (16 atoms, 36 k-points, bands at 8 k-points): 68 s on 16 vCPUs (AMD EPYC).", "Our DFT code, r²SCAN single point with band energies (16 atoms, 108 k-points, bands at 4 k-points): 16 s on 4 vCPUs (Intel Xeon 6975P-C).", "Our DFT code, r²SCAN DFPT Γ-point phonons, permittivity and Born charges with their ground state (16 atoms, 48 k-points, further k-points of its own for the field's response): 95 s on 4 vCPUs (Intel Xeon Platinum 8488C).", "pydefect, finite-size charge corrections, 24 runs: 1 to 3 s each on 4 vCPUs, summing to 61 s.", "Its runs, timed or not, include those on the perfect crystal, and any on an element, but not those behind its hull of competing phases."]}}